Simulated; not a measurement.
{"formula": "Ta2Mn", "space_group": "Cmcm", "property": "Bader charges", "method": {"name": "r²SCAN, with Bader's analysis of the density", "program": "our DFT code", "known_error": "In our tests on over 100 crystals, our DFT code's and VASP's mean charges of an element differed by 0.01 e in the median, and by about 0.3 e at most, in perchlorates, where our DFT code's match a calculation with all the electrons."}, "notes": ["Sites are numbered by element in the order of the structure's list, and are given only where an element's atoms differ by 0.05 e or more.", "A Bader charge is not an oxidation state: in a salt it's usually smaller, and in an alloy it also counts how the atoms share the space.", "Our own script averages the atoms' charges, and gives any maximum of the density on a bond between two like atoms of a non-metal or metalloid to those atoms.", "Electrons between the atoms, as in an electride, count as an atom's unless the density has a maximum there.", "The values leave out spin–orbit coupling."], "caution": "The crystal's structure or ground state is in some doubt; see the notes after the results.", "structure": {"cell": {"a": 3.123, "b": 13.391, "c": 4.436}, "sites": [["Ta", "4c", 0, 0.0764, 0.25], ["Ta", "4c", 0, 0.7587, 0.25], ["Mn", "4c", 0, 0.4195, 0.25]], "relaxed_in": "r²SCAN", "starting_structure": "a calculated one from the Alexandria database"}, "values": {"mean_charges_e": {"Ta": 0.37, "Mn": -0.73}, "charges_of_unlike_sites_e": {"Ta1": 0.57, "Ta2": 0.16}, "mean_basin_volumes_Å3": {"Ta": 16.0, "Mn": 14.4}}, "ground_state": {"method": "r²SCAN", "program": "our DFT code", "energy_above_hull_meV_per_atom": 59, "magnetic_order": "none"}, "notes_on_the_results": {"notes": ["The remaining notes are on the crystal's structure and ground state.", "Another structure of this formula, one from Alexandria in space group I4/mmm, lies 41 meV per atom below the crystal."]}, "run_times": {"this_property": ["Our DFT code, r²SCAN single point with Bader charges (6 atoms, 972 k-points): 68 s on 4 vCPUs (Intel Xeon)."]}}